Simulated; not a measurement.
{"formula": "V3AlC", "space_group": "Cmcm", "property": "phonon-limited electrical resistivity", "method": {"name": "An attempt at harmonic phonons and their coupling to each spin's electrons by linear response in PBEsol, without spin–orbit coupling", "program": "dft", "known_error": "It leaves out magnons and disorder of the spins, and in our tests it gave 0.24 to 0.79 times the measured resistivities of seven magnets that are ordered at 300 K, and Fe's current a polarisation of 21%, against 77% measured in a film (arXiv:2412.20531)."}, "notes": ["It's in PBEsol since we don't run r²SCAN's linear response on magnets."], "caution": "The crystal's structure or ground state is in some doubt; see the notes after the results.", "structure": {"cell": {"a": 2.92, "b": 10.242, "c": 8.147}, "sites": [["V", "4c", 0, 0.0357, 0.25], ["V", "8f", 0, 0.3701, 0.0285], ["Al", "4c", 0, 0.7511, 0.25], ["C", "4a", 0, 0, 0]], "relaxed_in": "r²SCAN", "starting_structure": "a guess, made by putting other elements into a known structure and scaling its cell"}, "values": {"resistivity_300K_microohm_cm": null}, "ground_state": {"method": "r²SCAN", "program": "dft", "energy_above_hull_meV_per_atom": 68, "magnetic_order": "antiferromagnetic"}, "notes_on_the_results": {"notes": ["No value is given. PBEsol loses its moments, so the response would be of another state than the ground state's. Either state may be the real one.", "The remaining notes are on the crystal's structure and ground state.", "Only some starts reach its moments, and DFT often gives such a metal moments that the real one lacks, so this one's may not be real."]}, "run_times": {"this_property": ["PBEsol single point, 2 runs (20 atoms): 12 s (48 k-points, spin-polarised) and 62 s (360 k-points) on 4 vCPUs (Intel Xeon).", "PBEsol single point (20 atoms, 360 k-points, spin-polarised): 20 s on 16 vCPUs (Intel Xeon).", "PBEsol relaxation (20 atoms, 168 k-points, 7 steps): 19 s on 16 vCPUs (Intel Xeon).", "Together these used 15 vCPU-minutes."]}}